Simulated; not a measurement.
{"formula": "La3FeAl3Ge2", "space_group": "P-62m", "property": "magnetic ground state among collinear orders", "method": {"name": "r²SCAN", "program": "dft", "known_error": "On metals of V to Ni other than oxides and halides in our tests, it told rightly whether a magnet has a net moment or is an antiferromagnet in 82 of 96, made strong magnets' net moments 14% too large on average, and gave moments to 13 of 22 that have no magnetic order. Its competing phases and elements may have used any of our builds. Put on one zero, their energies agreed within 0.13 meV per atom in nine of ten, but about one magnetic run in fifty ended in another state."}, "notes": ["The moments are spins alone, and a site's is that within a sphere whose radius is about 0.4 of its atom's shortest bond.", "r²SCAN puts the magnetic metals Cr, Fe and Co too low in energy beside many of their compounds, so one that has been made can seem unstable, most of all where that element is among its competing phases.", "Plain r²SCAN's moments in the antiferromagnetic metals that we tested were about right where the measured ones are large, but 1 to 2 μB too high where those are about 2 μB or less. Plain r²SCAN also gives moments, small or large, to many metals that have no magnetic order."], "caution": "Some of these results are doubtful; see the notes after them.", "structure": {"cell": {"a": 7.311, "c": 4.377}, "sites": [["La", "3f", 0.4056, 0, 0], ["Fe", "1a", 0, 0, 0], ["Al", "3g", 0.7821, 0, 0.5], ["Ge", "2d", "1/3", "2/3", 0.5]], "relaxed_in": "r²SCAN", "starting_structure": "a calculated one from the Alexandria database"}, "values": {"magnetic_order": "antiferromagnetic", "kind_of_order_is_decided_in_this_method": true, "net_moment_μB_per_formula_unit": 0.0, "site_moments_μB": {"La": [0.04, -0.04], "Fe": [2.53, -2.53]}, "list_of_orders": [{"order": "the ground state's order (spins opposed in all of the Fe–Fe pairs at 4.42 Å and none at 7.26 Å)", "energy_meV_per_magnetic_atom": -269}, {"order": "spins opposed in all of the Fe–Fe pairs at 4.42 Å and 2/3 at 7.26 Å", "energy_meV_per_magnetic_atom": -267}, {"order": "spins opposed in none of the Fe–Fe pairs at 4.42 Å and 2/3 at 7.26 Å", "energy_meV_per_magnetic_atom": -76}, {"order": "parallel spins", "energy_meV_per_magnetic_atom": 0}]}, "ground_state": {"method": "r²SCAN", "program": "dft", "energy_above_hull_meV_per_atom": 66}, "notes_on_the_results": {"notes": ["By their coarse meshes of k-points, the list's energies can be several meV off.", "Spins are opposed in all of the Fe–Fe pairs at 4.38 Å. The spins form alternating (001) layers, 4.4 Å apart.", "This is the lowest state found from five collinear starts. The list's distances and energies, per Fe, are from rougher runs with fewer k-points, on the structure relaxed from parallel spins. With the two compared states relaxed and with the full k-points, this state lies 279 meV per Fe below parallel spins. The list leaves out the state without moments, which lies at +166."]}}